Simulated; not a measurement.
{"molecule": "NbOF", "what": "How fluorooxoniobium ionises, takes up an electron and breaks into ions, in the gas", "formula": "FNbO", "about": "Each species is calculated as one molecule in vacuum, in its lowest form found. Molecules are chosen to fill series, and some have never been made.", "series": ["The ions of MOF, in the gas", "The ions of Nb(O)X, in the gas", "The ions of NbOₙF, in the gas", "The ions of NbOFₙ, in the gas", "Ions by the loss of O from MOF, in the gas", "Ions by the loss of O from Nb(O)X, in the gas", "Ions by the loss of O from NbOFₙ, in the gas", "Ions by the loss of F from MOF, in the gas", "Ions by the loss of X from Nb(O)X, in the gas", "Ions by the loss of F from NbOₙF, in the gas", "Ions by the loss of F from NbOFₙ, in the gas"], "method": {"program": "PySCF 2.15.1, with density fitting. Our own code converges most of its orbitals, by direct minimisation, moves the atoms, and does some of its sums in a faster order.", "structures": "Relaxed in ωB97X-D3(BJ) and def2-TZVP (def2-SVP on C and H past 12 atoms), with core potentials beyond Kr, and with diffuse s and p functions for an anion. Differences of its forces gave the harmonic vibrations. Hirshfeld's charges and spins rest on spherical, spin-restricted Hartree–Fock atoms in their ground configurations, with fractional fillings.", "search": "A neutral's shapes, conformers and spins were searched with the learned potential OrbMol-v2, and then with DFT. Each ion was relaxed in its likely spins, first in def2-SVP, from the neutral's structure, from forms that the potential proposed and, with up to 8 atoms, from stretched and bent ones. It's the lowest form that any start reached, even if its bonds changed. Other isomers weren't searched for, and may lie lower.", "energies": "Differences of single points on those structures, with all electrons and scalar relativity (X2C), in x2c-TZVPPall with diffuse s, p and d functions (on H, x2c-TZVPall with a diffuse s). Each electronic state is the lowest found in ωB97X-D3(BJ), and the other methods start from it. Open shells are unrestricted, and so is a singlet where that was found to lower it. The main method is ωB97M-V, whose VV10 term is added after convergence, and B2GP-PLYP is a double hybrid. Each species has the spin that is lowest in ωB97M-V, unless all three other functionals put another lower. PBE0, and r²SCAN more so, tend to spread a hole or an extra electron too widely, which makes such ions too stable. An anion counts only if it holds its electron, in ωB97M-V and at its own structure, since the energy of one that doesn't depends on the basis.", "CCSD(T)": "On BHandHLYP's determinant of the same state, in x2c-QZVPPall with diffuse s to f functions (on H, x2c-TZVPPall with diffuse s and p). The empty orbitals are cut to the natural ones with fillings over about 10⁻⁴, and MP2 adds the rest. The valence is correlated, with the outer core of groups 1 to 12 and the filled d shell of groups 13 and 14. It isn't extrapolated to a complete basis.", "shared_terms": "Every method's value includes the same spin–orbit shift, from two-component X2C with Boettger's screening, in a split-valence basis, with 30% exact and 70% non-collinear Slater exchange, whose spin part is scaled where a transition metal's spin would otherwise change. In tests that scaling itself lowered a state by up to 0.14 eV (2% of an ionisation energy), and which states had it isn't recorded. The shift can also miss much of a degenerate level's lowering, which matters most in small radicals of heavy metals. Adiabatic values and thresholds are for 0 K, with the same unscaled zero-point energies. Vertical ones have none. An affinity is positive where the anion lies below the neutral.", "neutrals_whose_search_was_refined_in_PBE0-D3(BJ)_in_dft": ["NbF"]}, "checks_against_measurements": ["On 24 measured vertical ionisation energies of transition metals' compounds (d⁰ and d¹⁰ halides and oxides, metallocenes and two carbonyls), ωB97M-V is off by a mean of 0.22 eV (2.3%), which passes the limit of 5% that was set beforehand, as do its trends. It had no case like this one, so this counts as unchecked.", "On 23 measured adiabatic ionisation energies of transition metals' compounds (small oxides, carbonyls, Cp compounds and three monofluorides), ωB97M-V is off by a mean of 0.22 eV (2.9%), which passes the limit of 5% that was set beforehand, as do its trends. It had no case like this one, so this counts as unchecked.", "On 36 measured adiabatic electron affinities of transition metals' compounds (mostly oxides and carbonyls, with only two halides), ωB97M-V is off by a mean of 0.20 eV (9.8%), which passes the limit of 12% that was set beforehand, as do its trends. It had no case like this one, so this counts as unchecked.", "On 14 measured vertical detachment energies (two thirds of them of metal halides' closed-shell anions), ωB97M-V is off by a mean of 0.13 eV (2.7%), but that is too few to judge. It gave no value for 1 more. Its mean signed error is -2.0%, and its largest is 0.22 eV. Its differences between related molecules are 17% off, and 5 of the 5 that are clearly not zero have the right sign. The other methods' mean errors are PBE0-D3(BJ) 11.1% on 14, r²SCAN-D4 15.0% on 14, B2GP-PLYP-D3(BJ) 5.4% on 14, CCSD(T) 1.2% on 14.", "On 16 measured thresholds of dissociative ionisation (of halomethanes, three hydrides and three carbonyls), ωB97M-V is off by a mean of 0.25 eV (2.1%), which passes the limit of 3% that was set beforehand, as do its trends. It had no case like this one, so this counts as unchecked.", "Vertical affinities and the other thresholds have no check of their own."], "check_of_the_search": "120 of these molecules, of up to 25 atoms, were drawn at random and calculated again from other starts, with twice the search. Of 63 main-group ones, 59 kept their ionisation energies and adiabatic affinity within 0.05 eV (about 0.5% of an ionisation energy), and in 1 a value changed by over 0.2 eV or only one search found the ion. Of 57 with a transition metal, 54 kept their ionisation energies and adiabatic affinity within 0.05 eV (about 0.5% of an ionisation energy), and in none a value changed by over 0.2 eV or only one search found the ion.", "check_in_a_second_code": "Psi4 1.11 repeated ωB97M-V's single points for 56 small molecules drawn at random, from its own first guess and with no search for the electronic state. Of 99 adiabatic ionisation energies and affinities, 88 agree within 0.02 eV (about 0.2% of an ionisation energy, or 1% of an affinity), and 9 differ by over 0.1 eV. In 8 of those Psi4's total energies are the higher, as they would be if it stopped in a higher state. The median difference is 0.3 meV. ", "doubts": ["Some of these results are doubtful; see the notes after them."], "ionisation": {"vertical_ionisation_energy": {"eV": {"ωB97M-V": 8.02, "PBE0-D3(BJ)": 8.14, "r²SCAN-D4": 8.14, "B2GP-PLYP-D3(BJ)": 7.94, "CCSD(T)": 8.01}, "agreement": "They agree on its sign, and span 0.20 eV (2% of ωB97M-V's).", "of_which_eV": {"spin–orbit": 0.0}}, "adiabatic_ionisation_energy": {"eV": {"ωB97M-V": 7.92, "PBE0-D3(BJ)": 8.04, "r²SCAN-D4": 8.08, "B2GP-PLYP-D3(BJ)": 7.92, "CCSD(T)": 7.98}, "agreement": "They agree on its sign, and span 0.16 eV (2% of ωB97M-V's).", "of_which_eV": {"zero-point": 0.01, "spin–orbit": 0.0}}, "the_ion's_relaxation_from_the_neutral's_structure_in_ωB97M-V_eV": -0.11, "the_orbital_that_is_emptied_in_ωB97M-V": {"percent_on": {"Nb 4d": 49, "Nb 5s": 40, "beyond the free atoms' filled and partly filled shells": 6}, "rms_radius_Å": 1.6, "without_that_electron_it_is_a": "doublet"}}, "attachment": {"vertical_electron_affinity": {"eV": {"ωB97M-V": 1.23, "PBE0-D3(BJ)": 1.15, "r²SCAN-D4": 1.1, "B2GP-PLYP-D3(BJ)": 1.13, "CCSD(T)": 1.32}, "agreement": "They agree on its sign, and span 0.22 eV (18% of ωB97M-V's).", "of_which_eV": {"spin–orbit": 0.02}}, "adiabatic_electron_affinity": {"eV": {"ωB97M-V": 1.4, "PBE0-D3(BJ)": 1.44, "r²SCAN-D4": 1.39, "B2GP-PLYP-D3(BJ)": 1.34, "CCSD(T)": 1.46}, "agreement": "They agree on its sign, and span 0.12 eV (9% of ωB97M-V's).", "of_which_eV": {"zero-point": 0.02, "spin–orbit": -0.01}}, "anion's_vertical_detachment_energy": {"eV": {"ωB97M-V": 1.57, "PBE0-D3(BJ)": 1.67, "r²SCAN-D4": 1.62, "B2GP-PLYP-D3(BJ)": 1.52, "CCSD(T)": 1.65}, "agreement": "They agree on its sign, and span 0.15 eV (10% of ωB97M-V's).", "of_which_eV": {"spin–orbit": -0.01}}, "the_ion's_relaxation_from_the_neutral's_structure_in_ωB97M-V_eV": -0.18, "the_extra_electron's_orbital_in_the_relaxed_anion_in_ωB97M-V": {"percent_on": {"Nb 5s": 42, "Nb 4d": 36, "O 2p": 4, "beyond the free atoms' filled and partly filled shells": 16}, "rms_radius_Å": 1.9, "without_that_electron_it_is_a": "triplet"}}, "breaking": {"a_threshold_is": "The least energy that an electron has to bring, for two parts at rest in their lowest forms. An ion can appear later than that, since no barrier or rate of breaking is calculated, and attachment happens only at the molecule's resonances, which aren't calculated either. A negative threshold means that the step gives out energy. To break a bond into neutrals or an ion pair, an electron usually has to excite the molecule first, which can take several eV more than the energy given. Only the breaks that are listed were calculated, and another, such as one within a ligand or the loss of H2 or HX, may need less.", "breaks": [{"parts": [{"species": "NbF", "name": "niobium monofluoride", "spins": {"NbF": "quintet", "NbF⁺": "quartet", "NbF⁻": "quartet"}, "in_ωB97M-V_eV": {"adiabatic ionisation energy": 7.2, "adiabatic electron affinity": 0.92}}, {"species": "O", "name": "oxygen atom", "spins": {"O": "triplet", "O⁺": "quartet", "O⁻": "doublet"}, "in_ωB97M-V_eV": {"adiabatic ionisation energy": 13.79, "adiabatic electron affinity": 1.47}}], "thresholds": [{"bond dissociation energy at 0 K": "NbOF → NbF + O", "eV": {"ωB97M-V": 7.35, "PBE0-D3(BJ)": 7.26, "r²SCAN-D4": 7.54, "B2GP-PLYP-D3(BJ)": 7.7, "CCSD(T)": 7.62}, "agreement": "They agree on its sign, and span 0.44 eV (6% of ωB97M-V's).", "of_which_eV": {"zero-point": -0.08, "spin–orbit": -0.02}}, {"dissociative ionisation": "e⁻ + NbOF → NbF⁺ + O + 2 e⁻", "eV": {"ωB97M-V": 14.56, "PBE0-D3(BJ)": 14.64, "r²SCAN-D4": 14.95, "B2GP-PLYP-D3(BJ)": 14.98, "CCSD(T)": 15.01}, "agreement": "They agree on its sign, and span 0.45 eV (3% of ωB97M-V's).", "of_which_eV": {"zero-point": -0.08, "spin–orbit": 0.0}, "dissociation_energy_of_NbOF⁺_into_these_in_ωB97M-V_eV": 6.64}, {"dissociative ionisation": "e⁻ + NbOF → NbF + O⁺ + 2 e⁻", "eV": {"ωB97M-V": 21.14, "PBE0-D3(BJ)": 21.09, "r²SCAN-D4": 21.23, "B2GP-PLYP-D3(BJ)": 21.35, "CCSD(T)": 21.12}, "agreement": "They agree on its sign, and span 0.26 eV (1% of ωB97M-V's).", "of_which_eV": {"zero-point": -0.08, "spin–orbit": -0.01}, "dissociation_energy_of_NbOF⁺_into_these_in_ωB97M-V_eV": 13.22}, {"dissociative attachment": "e⁻ + NbOF → NbF⁻ + O", "eV": {"ωB97M-V": 6.43, "PBE0-D3(BJ)": 6.53, "r²SCAN-D4": 6.85, "B2GP-PLYP-D3(BJ)": 6.83, "CCSD(T)": 6.57}, "agreement": "They agree on its sign, and span 0.42 eV (7% of ωB97M-V's).", "of_which_eV": {"zero-point": -0.08, "spin–orbit": -0.03}, "dissociation_energy_of_NbOF⁻_into_these_in_ωB97M-V_eV": 7.83}, {"dissociative attachment": "e⁻ + NbOF → NbF + O⁻", "eV": {"ωB97M-V": 5.88, "PBE0-D3(BJ)": 5.89, "r²SCAN-D4": 6.05, "B2GP-PLYP-D3(BJ)": 6.32, "CCSD(T)": 6.23}, "agreement": "They agree on its sign, and span 0.44 eV (7% of ωB97M-V's).", "of_which_eV": {"zero-point": -0.08, "spin–orbit": -0.02}, "dissociation_energy_of_NbOF⁻_into_these_in_ωB97M-V_eV": 7.28}, {"ion pair": "e⁻ + NbOF → NbF⁺ + O⁻ + e⁻", "eV": {"ωB97M-V": 13.09, "PBE0-D3(BJ)": 13.27, "r²SCAN-D4": 13.46, "B2GP-PLYP-D3(BJ)": 13.61, "CCSD(T)": 13.62}, "agreement": "They agree on its sign, and span 0.53 eV (4% of ωB97M-V's).", "of_which_eV": {"zero-point": -0.08, "spin–orbit": 0.0}}]}, {"parts": [{"species": "NbO", "name": "niobium monoxide", "spins": {"NbO": "quartet", "NbO⁺": "triplet", "NbO⁻": "triplet"}, "in_ωB97M-V_eV": {"adiabatic ionisation energy": 6.98, "adiabatic electron affinity": 1.16}}, {"species": "F", "name": "fluorine atom", "spins": {"F": "doublet", "F⁺": "triplet", "F⁻": "singlet"}, "in_ωB97M-V_eV": {"adiabatic ionisation energy": 17.43, "adiabatic electron affinity": 3.34}}], "thresholds": [{"bond dissociation energy at 0 K": "NbOF → NbO + F", "eV": {"ωB97M-V": 5.86, "PBE0-D3(BJ)": 5.63, "r²SCAN-D4": 5.85, "B2GP-PLYP-D3(BJ)": 5.79, "CCSD(T)": 5.77}, "agreement": "They agree on its sign, and span 0.23 eV (4% of ωB97M-V's).", "of_which_eV": {"zero-point": -0.05, "spin–orbit": 0.01}}, {"dissociative ionisation": "e⁻ + NbOF → NbO⁺ + F + 2 e⁻", "eV": {"ωB97M-V": 12.83, "PBE0-D3(BJ)": 12.89, "r²SCAN-D4": 13.32, "B2GP-PLYP-D3(BJ)": 12.9, "CCSD(T)": 12.96}, "agreement": "They agree on its sign, and span 0.49 eV (4% of ωB97M-V's).", "of_which_eV": {"zero-point": -0.05, "spin–orbit": 0.01}, "dissociation_energy_of_NbOF⁺_into_these_in_ωB97M-V_eV": 4.91}, {"dissociative ionisation": "e⁻ + NbOF → NbO + F⁺ + 2 e⁻", "eV": {"ωB97M-V": 23.29, "PBE0-D3(BJ)": 23.06, "r²SCAN-D4": 23.37, "B2GP-PLYP-D3(BJ)": 23.16, "CCSD(T)": 23.1}, "agreement": "They agree on its sign, and span 0.31 eV (1% of ωB97M-V's).", "of_which_eV": {"zero-point": -0.05, "spin–orbit": 0.01}, "dissociation_energy_of_NbOF⁺_into_these_in_ωB97M-V_eV": 15.37}, {"dissociative attachment": "e⁻ + NbOF → NbO⁻ + F", "eV": {"ωB97M-V": 4.7, "PBE0-D3(BJ)": 4.7, "r²SCAN-D4": 4.98, "B2GP-PLYP-D3(BJ)": 4.77, "CCSD(T)": 4.51}, "agreement": "They agree on its sign, and span 0.47 eV (10% of ωB97M-V's).", "of_which_eV": {"zero-point": -0.06, "spin–orbit": 0.0}, "dissociation_energy_of_NbOF⁻_into_these_in_ωB97M-V_eV": 6.1}, {"dissociative attachment": "e⁻ + NbOF → NbO + F⁻", "eV": {"ωB97M-V": 2.52, "PBE0-D3(BJ)": 2.41, "r²SCAN-D4": 2.56, "B2GP-PLYP-D3(BJ)": 2.44, "CCSD(T)": 2.43}, "agreement": "They agree on its sign, and span 0.15 eV (6% of ωB97M-V's).", "of_which_eV": {"zero-point": -0.05, "spin–orbit": 0.01}, "dissociation_energy_of_NbOF⁻_into_these_in_ωB97M-V_eV": 3.92}, {"ion pair": "e⁻ + NbOF → NbO⁺ + F⁻ + e⁻", "eV": {"ωB97M-V": 9.5, "PBE0-D3(BJ)": 9.67, "r²SCAN-D4": 10.03, "B2GP-PLYP-D3(BJ)": 9.55, "CCSD(T)": 9.61}, "agreement": "They agree on its sign, and span 0.53 eV (6% of ωB97M-V's).", "of_which_eV": {"zero-point": -0.05, "spin–orbit": 0.01}}]}], "notes": ["In ωB97M-V the lowest dissociative ionisation here is e⁻ + NbOF → NbO⁺ + F + 2 e⁻, at 12.83 eV. It's the lowest in the other methods too.", "In ωB97M-V the lowest dissociative attachment here is e⁻ + NbOF → NbO + F⁻, at 2.52 eV. It's the lowest in the other methods too."]}, "structures": [{"species": "NbOF", "spin": "triplet", "⟨S²⟩_in_ωB97M-V": 2.01, "spins_relaxed": ["singlet", "triplet"], "electronic_energies_of_other_low_spins_over_this_one_eV": {"singlet": {"ωB97M-V": 0.26, "PBE0-D3(BJ)": 0.29, "r²SCAN-D4": 0.22, "B2GP-PLYP-D3(BJ)": 0.26, "note": "This is a mixture of spins (⟨S²⟩ is 0.99 in ωB97M-V), so the pure singlet's gap may differ much. It's probably about twice as large."}}, "starts_relaxed": {"by the learned potential": 18, "by DFT": 10}, "in_ωB97X-D3(BJ)": {"parts": [{"part": "Nb", "count": 1, "Hirshfeld_charge_e": 0.72, "Hirshfeld_spin": 1.97}, {"part": "O", "count": 1, "distances_Å": {"Nb–O": 1.683}, "Hirshfeld_charge_e": -0.41, "Hirshfeld_spin": -0.01}, {"part": "F", "count": 1, "distances_Å": {"Nb–F": 1.902}, "Hirshfeld_charge_e": -0.31, "Hirshfeld_spin": 0.04}], "angles_degrees": {"F–Nb–O": [119]}, "zero_point_energy_eV": 0.117, "harmonic_wavenumbers_cm⁻¹": "198 640 1050", "atoms_Å": "Nb 0.000 0.000 0.000; O -0.263 -1.655 0.160; F 1.507 0.775 0.863"}}, {"species": "NbOF⁺", "spin": "doublet", "⟨S²⟩_in_ωB97M-V": 0.75, "starts_relaxed": {"by the learned potential": 24, "by DFT": 8}, "in_ωB97X-D3(BJ)": {"parts": [{"part": "Nb", "count": 1, "Hirshfeld_charge_e": 1.46, "Hirshfeld_spin": 0.96}, {"part": "O", "count": 1, "distances_Å": {"Nb–O": 1.642}, "Hirshfeld_charge_e": -0.25, "Hirshfeld_spin": -0.03}, {"part": "F", "count": 1, "distances_Å": {"Nb–F": 1.848}, "Hirshfeld_charge_e": -0.21, "Hirshfeld_spin": 0.06}], "angles_degrees": {"F–Nb–O": [115]}, "zero_point_energy_eV": 0.13, "harmonic_wavenumbers_cm⁻¹": "228 735 1139", "atoms_Å": "Nb 0.000 0.000 0.000; O -0.193 -1.623 0.160; F 1.517 0.696 0.792"}}, {"species": "NbOF⁻", "spin": "quartet", "⟨S²⟩_in_ωB97M-V": 3.76, "spins_relaxed": ["doublet", "quartet"], "electronic_energies_of_other_low_spins_over_this_one_eV": {"doublet": {"ωB97M-V": 0.13, "PBE0-D3(BJ)": 0.26, "r²SCAN-D4": 0.23, "B2GP-PLYP-D3(BJ)": 0.15, "note": "This is a mixture of spins (⟨S²⟩ is 1.19 in ωB97M-V), so the pure doublet's gap may differ much."}}, "starts_relaxed": {"by the learned potential": 40, "by DFT": 16}, "in_ωB97X-D3(BJ)": {"parts": [{"part": "Nb", "count": 1, "Hirshfeld_charge_e": -0.01, "Hirshfeld_spin": 2.97}, {"part": "O", "count": 1, "distances_Å": {"Nb–O": 1.738}, "Hirshfeld_charge_e": -0.58, "Hirshfeld_spin": -0.01}, {"part": "F", "count": 1, "distances_Å": {"Nb–F": 1.996}, "Hirshfeld_charge_e": -0.41, "Hirshfeld_spin": 0.04}], "angles_degrees": {"F–Nb–O": [134]}, "zero_point_energy_eV": 0.1, "harmonic_wavenumbers_cm⁻¹": "164 514 930", "atoms_Å": "Nb 0.000 0.000 0.000; O -0.590 -1.632 -0.076; F 1.551 0.879 0.897"}}], "notes_on_the_results": {"doubts": ["ωB97M-V is 0.53 eV from CCSD(T) for e⁻ + NbOF → NbF⁺ + O⁻ + e⁻ (and over 0.35 eV for 1 more threshold), so the main value is unsure.", "CCSD(T) is unsure, since its triples move it by 0.69 eV for e⁻ + NbOF → NbF + O⁺ + 2 e⁻ (and over 0.6 eV for 2 more thresholds).", "The doublet of NbOF⁻ lies too close to its quartet to be sure of its spin.", "In B2GP-PLYP-D3(BJ), NbF⁺ slid away from the electronic state that it started in.", "The methods disagree on the spin of NbF⁻: the sextet is lower in r²SCAN-D4, by up to 0.13 eV. The relaxed NbF⁻ is taken as the quartet in every method.", "In the reference determinant of B2GP-PLYP-D3(BJ), NbO⁻ is a mixture of spins (⟨S²⟩ is 2.24, against 2.00 for a pure triplet), which makes B2GP-PLYP-D3(BJ) less sure.", "In ωB97M-V, NbOF⁻ at the neutral's structure is a mixture of spins (⟨S²⟩ is 1.08, against 0.75 for a pure doublet), and no energy is corrected for that."]}, "run_times": ["search over shapes, conformers and spins, with the learned potential OrbMol-v2, 2 runs (2 to 3 atoms): 11 to 13 s each on 4 vCPUs (AMD EPYC, Intel Xeon).", "ωB97X-D3(BJ) relaxations of a neutral species, with its vibrations, and its single points in four functionals and with spin–orbit coupling, and its ions at that structure, its Hartree–Fock orbitals and its dipole in small fields, in PySCF, 5 runs (1 to 3 atoms): 14 to 519 s each on 4 vCPUs (AMD EPYC).", "CCSD(T) in a quadruple-zeta basis, in PySCF, 3 runs (3 atoms): 98 to 402 s each on 8 vCPUs (AMD EPYC).", "search over the ions' shapes, conformers and spins, with the learned potential OrbMol-v2 (3 atoms): 22 s on 4 vCPUs (AMD EPYC).", "ωB97X-D3(BJ) relaxations of a cation, with its vibrations, and its single points in four functionals and with spin–orbit coupling, in PySCF, 5 runs (1 to 3 atoms): 7 to 238 s each on 4 vCPUs (AMD EPYC).", "ωB97X-D3(BJ) relaxations of an anion, with its vibrations, and its single points in four functionals and with spin–orbit coupling, in PySCF, 5 runs (1 to 3 atoms): 10 to 479 s each on 4 vCPUs (AMD EPYC, Intel Xeon).", "CCSD(T) in a quadruple-zeta basis, in PySCF, 12 runs (1 to 2 atoms): 5 to 245 s each on 4 vCPUs (AMD EPYC, Intel Xeon)."]}